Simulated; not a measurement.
{"formula": "GaN", "space_group": "P6_3mc", "property": "the gap in a hybrid made for molecules, with unscreened exchange at long range", "method": {"name": "a long-range corrected hybrid, starting from the crystal as relaxed in r²SCAN", "program": "dft", "settings": {"hybrid": "CAM-B3LYP"}, "run_in": "CAM-B3LYP", "as_run": ["The DFT code calculated the crystal as relaxed in r²SCAN, with no atom moved, in CAM-B3LYP, which has 19% exact exchange at short range and 65% at long range, with parameters fitted to molecules."], "in_general": "CAM-B3LYP (Yanai et al., 2004) and LC-ωPBE (Vydrov and Scuseria, 2006) lack a crystal's screening. Spin–orbit coupling and zero-point motion are left out. Allowing for those, in our tests CAM-B3LYP's gaps were 1 to 3 eV too wide in semiconductors and main-group oxides, and LC-ωPBE's 4 to 5, reaching 5 and 7 with partly filled d shells. CAM-B3LYP was within about 1 eV in alkali halides and alkaline-earth fluorides. The DFT code gives the levels and the moments. Our own scripts find the band edges, taking levels between the k-mesh's points from a like hybrid of shorter range."}, "notes": ["The DFT code calculated the crystal as relaxed in r²SCAN, with no atom moved, in CAM-B3LYP, which has 19% exact exchange at short range and 65% at long range, with parameters fitted to molecules."], "values": {"band_gap_by_CAM-B3LYP_in_eV": 6.23}, "structure": {"cell": {"a": 3.183, "c": 5.183}, "sites": [["Ga", "2b", "1/3", "2/3", 0], ["N", "2b", "1/3", "2/3", 0.3769]], "relaxed_in": "r²SCAN", "starting_structure": "a calculated one from the Materials Project"}, "notes_on_the_results": {"notes": ["Band gap (CAM-B3LYP): 6.23 eV, direct, at Γ. r²SCAN's own gap is 2.35 eV, and direct."]}, "run_times": {"this_calculation": ["CAM-B3LYP single point (4 atoms, 245 k-points): 8 s on 16 vCPUs (Intel Xeon)."]}}